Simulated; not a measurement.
{"material": "AlN with Ca on 8.33% of the cation sites and Si on 8.33% of the cation sites, as a (0001) film at +1% biaxial strain", "series": ["AlN with 4 X on cation sites and 4 Si on cation sites, in a cell of 48 formula units, as a film at +1% strain: the element X changes", "AlN with 4 Ca on cation sites and 4 X on cation sites, in a cell of 48 formula units, as a film at +1% strain: the element X changes", "AlN with 4 Ca on cation sites and 4 Si on cation sites, in a cell of 48 formula units, as a film: the strain changes", "AlN with n Ca on cation sites and n Si on cation sites, in a cell of 48 formula units, as a film at +1% strain: the number n changes"], "method": "Plane-wave PAW DFT in our DFT code, with static nuclei, in a neutral periodic cell of 48 formula units, Al40Ca4Si4N48. Structures were searched with the learned potential PET-MAD, which also proposed the steps, and relaxed on r²SCAN+rVV10's forces at the k-point (¼, ¼, ¼). Values in r²SCAN, PBEsol and LDA are each relaxed again in that functional, on its own lattice, and HSE06's are single points on the r²SCAN+rVV10 structures. Energies, gaps and charges are taken on four k-points that include Γ, after a search for lower electronic states, which also tries spin in the main method, and in the others if the gap is narrow. A gap is between the last filled and the first empty level there, a defect's included. The smooth cutoff is centred at 570 eV, or 510 eV in HSE06. The film is a bulk cell with no surfaces, whose plane is held at this strain from the same composition's stress-free wurtzite phase (positive is tensile). Its height is free. The cations are in one fixed quasi-random arrangement. Coordinations are Hoppe's effective ones, with their weighted bond lengths. The layered structure is the wurtzite's own cell, relaxed with each column's mean buckling held at zero, so it needn't be a minimum. Two cells' levels are lined up by the mean electrostatic potential at their N atoms. There is no vibrational, surface or interface energy.", "known_errors": ["The checks against measurements give mean differences, for r²SCAN+rVV10 unless another method is named. Our marks were set beforehand. A value's is in brackets, and changes between compositions or stresses have to be within 50% of their size, with 80% going the right way.", "The lattice constant a, against AlScN and GaScN films: 0.8% off on 13 values (mark 1%); the changes are 31% off; 9 of 9 go the right way. This met our marks.", "The ratio c/a, against AlScN, AlBN, GaScN and ZnMgO films: 0.9% off on 20 values (mark 1.5%); the changes are 33% off; 12 of 12 go the right way. This met our marks.", "The HSE06 gap, against AlScN, AlBN, AlYN and ZnMgO films: 12% off on 13 values (mark 10%); the changes are 39% off; 7 of 8 go the right way. This missed our marks.", "The dopant's share past which rock salt is lower than wurtzite, against where it first appears in films: 33% off on 4 values (mark 25%). This missed our marks. It's 49% against 35 to 40% in AlScN, 37% against 58% in ZnMgO, and 19% against 30% in AlCrN.", "Other dopants weren't checked, nor the effects of vacancies or strain.", "VASP's r²SCAN+rVV10 differs by 1% on 7 energies (of 339 meV per formula unit on average).", "In undoped crystals, on 33 energies (of 350 meV per formula unit on average), the differences from the RPA are 3% for r²SCAN+rVV10, 5% for r²SCAN, 9% for PBEsol, 6% for LDA and 4% for HSE06.", "A doped cell's stress-free phases are searched twice, the second time harder. So a lower form may remain.", "Another quasi-random arrangement of the dopants changed 36 energies between phases by 5% on average, and 27 meV per formula unit at most."], "energy_over_the_wurtzite_phase_meV_per_formula_unit": {"layered hexagonal (held flat)": {"r²SCAN+rVV10": 391.9, "r²SCAN": 398.5, "PBEsol": 345.7, "LDA": 349.1, "HSE06": 389.3, "methods_agree_on_the_sign": "yes"}}, "lowest_of_these": {"r²SCAN+rVV10": "wurtzite", "r²SCAN": "wurtzite", "PBEsol": "wurtzite", "LDA": "wurtzite", "HSE06": "wurtzite"}, "changes": {"from": "AlN with Ca on 8.33% of the cation sites and Si on 8.33% of the cation sites, as a (0001) film at 0% biaxial strain", "the layered hexagonal (held flat) phase's energy over the wurtzite phase's, in meV per formula unit": {"r²SCAN+rVV10": -75.6, "r²SCAN": -73.9, "PBEsol": -73.9, "LDA": -77.2, "HSE06": -74.8, "methods_agree_on_the_sign": "yes"}, "the wurtzite phase's gap, in eV": {"r²SCAN+rVV10": -0.09, "r²SCAN": -0.08, "PBEsol": -0.08, "LDA": -0.08, "HSE06": -0.09, "methods_agree_on_the_sign": "yes"}, "the wurtzite phase's last filled and first empty levels, in eV": {"HSE06": [0.0, -0.09]}}, "phases": {"wurtzite": {"search": "PET-MAD relaxed 17 starts, of which 17 kept this phase, and r²SCAN+rVV10 refined 1.", "r²SCAN+rVV10": {"a_A": 3.172, "c_A": 5.0, "c_over_a": 1.576, "mean_u": 0.3846, "least_and_most_buckling_of_a_column_A": [0.34, 0.71], "volume_per_cation_site_A3": 21.79, "by_element": {"Al": {"coordination": 3.9, "bond_A": 1.9, "bader_charge_e": 2.49}, "Ca": {"coordination": 4.0, "bond_A": 2.231, "bader_charge_e": 1.43}, "Si": {"coordination": 3.9, "bond_A": 1.792, "bader_charge_e": 3.12}, "N": {"coordination": 3.7, "bond_A": 1.891, "bader_charge_e": -2.46}}, "mean_stress_in_the_plane_GPa": 4.0}, "r²SCAN": {"a_A": 3.176, "c_A": 5.008}, "PBEsol": {"a_A": 3.18, "c_A": 5.004}, "LDA": {"a_A": 3.155, "c_A": 4.963}, "gap_eV": {"r²SCAN+rVV10": 3.51, "r²SCAN": 3.52, "PBEsol": 2.88, "LDA": 3.11, "HSE06": 4.3}}, "layered hexagonal (held flat)": {"r²SCAN+rVV10": {"a_A": 3.172, "c_A": 4.412, "c_over_a": 1.391, "mean_u": 0.5, "least_and_most_buckling_of_a_column_A": [0.0, 0.0], "volume_per_cation_site_A3": 19.23, "by_element": {"Al": {"coordination": 3.6, "bond_A": 1.849, "bader_charge_e": 2.52}, "Ca": {"coordination": 4.5, "bond_A": 2.137, "bader_charge_e": 1.34}, "Si": {"coordination": 3.9, "bond_A": 1.781, "bader_charge_e": 3.17}, "N": {"coordination": 3.5, "bond_A": 1.848, "bader_charge_e": -2.48}}, "mean_stress_in_the_plane_GPa": -26.3}, "r²SCAN": {"a_A": 3.176, "c_A": 4.426}, "PBEsol": {"a_A": 3.18, "c_A": 4.405}, "LDA": {"a_A": 3.155, "c_A": 4.357}, "gap_eV": {"r²SCAN+rVV10": 3.54, "r²SCAN": 3.54, "PBEsol": 2.92, "LDA": 3.13, "HSE06": 4.25}, "last_filled_and_first_empty_levels'_shifts_from_the_wurtzite_phase_eV": {"HSE06": [0.78, 0.73]}}}, "r²SCAN+rVV10_structure_of_the_wurtzite_phase": {"cell_A": [[9.516, 0.0, 0.0], [0.0, 10.989, 0.0], [0.0, 0.0, 10.0]], "fractional_positions": {"Al": "0.0005 0.9977 0.0001; 0.1653 0.2490 0.9966; 0.0003 0.1678 0.2483; 0.1615 0.4128 0.2514; 0.9986 0.9994 0.5001; 0.1661 0.2534 0.5010; 0.9966 0.1675 0.7492; 0.1641 0.4121 0.7453; 0.0022 0.4990 0.9961; 0.1684 0.7482 0.0049; 0.9973 0.6632 0.2528; 0.1641 0.9172 0.2481; 0.9998 0.5020 0.5031; 0.1519 0.7522 0.4992; 0.9981 0.6682 0.7509; 0.1588 0.9176 0.7576; 0.3321 0.9949 0.9942; 0.5000 0.2555 0.0083; 0.3312 0.1696 0.2458; 0.4986 0.4172 0.2386; 0.4948 0.2512 0.4948; 0.3330 0.1593 0.7548; 0.3276 0.5017 0.0127; 0.4977 0.7412 0.0032; 0.5060 0.9204 0.2513; 0.5122 0.7503 0.4966; 0.5012 0.9126 0.7551; 0.8313 0.2599 0.9939; 0.6656 0.1674 0.2563; 0.6690 0.9981 0.5037; 0.8342 0.2484 0.4990; 0.6652 0.1696 0.7422; 0.8370 0.4204 0.7475; 0.6716 0.5035 0.0040; 0.8365 0.7473 0.9963; 0.8311 0.9205 0.2571; 0.6686 0.5014 0.4970; 0.8358 0.7515 0.5025; 0.6758 0.6698 0.7468; 0.8411 0.9140 0.7479", "Ca": "0.3328 0.0034 0.5001; 0.5042 0.4092 0.7587; 0.3331 0.6700 0.7454; 0.6701 0.0069 0.9840", "Si": "0.3314 0.6611 0.2546; 0.3286 0.4943 0.4947; 0.8372 0.4172 0.2528; 0.6718 0.6649 0.2551", "N": "0.9959 0.0014 0.1908; 0.1627 0.2523 0.1864; 0.0000 0.1689 0.4387; 0.1665 0.4232 0.4383; 0.9999 0.0058 0.6903; 0.1642 0.2459 0.6932; 0.9951 0.1678 0.9427; 0.1688 0.4163 0.9410; 0.9904 0.4944 0.1936; 0.1751 0.7406 0.2007; 0.9939 0.6615 0.4389; 0.1420 0.9054 0.4291; 0.0022 0.5000 0.6918; 0.1401 0.7632 0.6830; 0.0038 0.6627 0.9472; 0.1634 0.9133 0.9523; 0.3342 0.9983 0.1946; 0.5026 0.2494 0.1972; 0.3275 0.1953 0.4265; 0.4936 0.4268 0.4376; 0.3291 0.9930 0.7246; 0.4939 0.2223 0.6758; 0.3353 0.1693 0.9484; 0.4984 0.4259 0.9913; 0.3240 0.5068 0.2054; 0.5032 0.7302 0.2025; 0.3324 0.6570 0.4362; 0.5228 0.9045 0.4329; 0.3137 0.4848 0.6609; 0.5287 0.7586 0.6780; 0.3303 0.6618 0.9697; 0.4815 0.8966 0.9433; 0.6706 0.0042 0.2084; 0.8313 0.2649 0.1930; 0.6678 0.1696 0.4443; 0.8354 0.4156 0.4293; 0.6720 0.0000 0.7012; 0.8348 0.2553 0.6871; 0.6631 0.2043 0.9266; 0.8360 0.4243 0.9401; 0.6836 0.5064 0.2020; 0.8229 0.7453 0.1950; 0.6735 0.6635 0.4287; 0.8343 0.9161 0.4468; 0.6905 0.5116 0.6788; 0.8374 0.7497 0.6900; 0.6681 0.6651 0.9425; 0.8597 0.9012 0.9329"}}, "run_times": ["one phase's search with PET-MAD, and its r²SCAN+rVV10 relaxations in our DFT code, 2 runs (96 atoms): 128 to 129 s each on 8 vCPUs (AMD EPYC).", "one phase's r²SCAN+rVV10 relaxations in our DFT code as a clamped film, with starts and steps from PET-MAD (96 atoms): 173 s on 8 vCPUs (Intel Xeon).", "one route's r²SCAN+rVV10 relaxations and elastic bands in our DFT code, with starts and steps from PET-MAD (96 atoms): 1,056 s on 8 vCPUs (Intel Xeon).", "r²SCAN+rVV10 single points in our DFT code, with a search for lower electronic states and Bader charges (96 atoms): 300 s on 8 vCPUs (Intel Xeon).", "the phases, bands and saddle relaxed again in r²SCAN, in our DFT code, with steps from PET-MAD (96 atoms): 363 s on 8 vCPUs (Intel Xeon).", "r²SCAN single points in our DFT code, with a search for lower electronic states (96 atoms): 56 s on 8 vCPUs (AMD EPYC 9755).", "the phases, bands and saddle relaxed again in PBEsol, in our DFT code, with steps from PET-MAD (96 atoms): 313 s on 8 vCPUs (Intel Xeon).", "PBEsol single points in our DFT code, with a search for lower electronic states (96 atoms): 49 s on 8 vCPUs (Intel Xeon).", "the phases, bands and saddle relaxed again in LDA, in our DFT code, with steps from PET-MAD (96 atoms): 327 s on 8 vCPUs (Intel Xeon).", "LDA single points in our DFT code, with a search for lower electronic states (96 atoms): 72 s on 8 vCPUs (Intel Xeon).", "HSE06 single points in our DFT code, with a search for lower electronic states (96 atoms): 22 s on one H100."]}